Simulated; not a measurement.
{"formula": "BaPtIn3", "space_group": "P4/nmm", "property": "electric field gradients and quadrupole couplings", "method": {"name": "r²SCAN", "program": "dft", "known_error": "These runs use's own PAW data, which differ from the ground state's."}, "notes": ["The gradients are for atoms at rest. Vzz is the tensor's principal value of largest size. A coupling is the size of eQVzz/h, for the isotope's tabulated quadrupole moment Q (Stone, IAEA, INDC(NDS)-0833, 2021). A site's number counts its element's sites in the structure's order.", "Spin–orbit coupling is left out, which can move the gradients at and beside Pt and In. In our tests it moved some heavy elements' by next to nothing, and Bi's in Bi₂Se₃ by over half.", "We haven't compared a gradient at Pt with measurement, so the known error doesn't cover it."], "caution": "Some of these results are doubtful; see the notes after them.", "structure": {"origin_choice": 2, "cell": {"a": 4.842, "c": 11.512}, "sites": [["Ba", "2c", 0.25, 0.25, 0.2384], ["Pt", "2c", 0.25, 0.25, 0.889], ["In", "2a", 0.75, 0.25, 0], ["In", "2b", 0.75, 0.25, 0.5], ["In", "2c", 0.25, 0.25, 0.6575]], "relaxed_in": "r²SCAN", "starting_structure": "a guess, made by putting other elements into another crystal's structure, and relaxing or resizing it with learned potentials"}, "values": {"sites": {"Ba": {"Vzz_1e21_V_per_m2": 3.9, "asymmetry": 0.0, "isotope": "137Ba", "quadrupole_coupling_size_MHz": 22.3, "highest_NQR_line_MHz": 11.1}, "Pt": {"Vzz_1e21_V_per_m2": -6.96, "asymmetry": 0.0, "Vzz_axis": "along c (towards a neighbouring In)"}, "In1": {"Vzz_1e21_V_per_m2": 7.41, "asymmetry": 0.0, "isotope": "115In", "quadrupole_coupling_size_MHz": 138, "highest_NQR_line_MHz": 23.1}, "In2": {"Vzz_1e21_V_per_m2": -10.4, "asymmetry": 0.0, "isotope": "115In", "quadrupole_coupling_size_MHz": 194, "highest_NQR_line_MHz": 32.3}, "In3": {"Vzz_1e21_V_per_m2": -6.52, "asymmetry": 0.0, "isotope": "115In", "quadrupole_coupling_size_MHz": 122, "highest_NQR_line_MHz": 20.3}}}, "ground_state": {"method": "r²SCAN", "program": "dft", "energy_above_hull_meV_per_atom": 0, "magnetic_order": "none"}, "notes_on_the_results": {"notes": ["By Löwdin's projections in the DFT code, Pt's d orbitals hold 9.13 electrons, and dxy + dx²−y² − (dxz + dyz)/2 − dz² is −0.01, with z along the axis of Vzz. These counts move charge from anions to cations, so they compare only between sites with like neighbours, and to about 0.03 electron. A positive imbalance makes Vzz more positive, but uneven p orbitals, which aren't counted, often outweigh it.", "The gradient at Pt is what is left of large parts that cancel.", "At Ba, In1, In2 and In3, a coarser mesh of k-points may change the gradient by up to a quarter, or by 0.04 × 10²¹ V/m² where it is small."]}, "run_times": {"this_property": ["r²SCAN single point with electric field gradients (10 atoms, 1,440 k-points): 49 s on 4 vCPUs (Intel Xeon).", "r²SCAN single point with electric field gradients on a coarser k-mesh as a check (10 atoms, 726 k-points): 86 s on 4 vCPUs (Intel Xeon).", "r²SCAN single point (10 atoms, 300 k-points): 22 s on 4 vCPUs (AMD EPYC).", "Together these used 10 vCPU-minutes."]}}